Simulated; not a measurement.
{"series": "Cr adatoms on Si(111), with different endings", "what_changes": "the surface's ending", "about": "These values are gathered from the members' own records, and the series may have further members that aren't given here. A pair of members is compared in the methods that have both. The methods disagree on it if two put it in opposite orders, each by more than any stated margin, and it's otherwise too close to tell if one is within that margin. Signs are counted likewise. A percentage is null where the mean size is within the margin. Agreement between methods doesn't show that they're right.", "quantities": [{"quantity": "adsorption energy, in eV", "methods_and_checks": ["Plane-wave PAW in the DFT code. Sites and paths were searched on a learned potential that was corrected to each member's first method, and were converged in every semilocal one, while any hybrid's values are single points. An adsorption energy is from the clean slab and the free atom, and is negative where the atom binds. Against 26 measured adsorption energies of metal atoms, nearly all on metals, r²SCAN+rVV10's median error is 26% (0.53 eV; always guessing the measured median gives 15%), and it binds too strongly in 21. That misses our mark of 10%."], "members": [{"member": "Si(111), with one CH₃ on each top Si atom", "note": "Its own record lists a doubt. The search's lowest site opens no bond of the surface's caps. A separate start, with the atom inside one of the surface's bonds to H, ended with one C–H bond open, 0.04 eV higher in r²SCAN+rVV10. In rev-vdW-DF2 it's over 0.05 eV lower. That is only a local minimum, and other such structures, which can be far lower, weren't sought. Any adsorption energy in this series is that of the opened structure in rev-vdW-DF2, and otherwise the site's.", "r²SCAN+rVV10": -0.185, "rev-vdW-DF2": -0.25, "HSE06+D3(BJ)": -0.286}, {"member": "Si(111), with one Cl on each top Si atom", "note": "Its own record lists a doubt, and the adatom is only metastable on the surface. A rearranged structure has an adsorption energy of -2.51 eV in r²SCAN+rVV10.", "r²SCAN+rVV10": -1.751, "rev-vdW-DF2": -1.781, "PBEsol": -2.332, "HSE06+D3(BJ)": -1.741}, {"member": "Si(111), with one F on each top Si atom", "note": "Its own record lists a doubt.", "r²SCAN+rVV10": -1.285, "rev-vdW-DF2": -1.268, "PBEsol": -1.576, "HSE06+D3(BJ)": -1.282}, {"member": "Si(111), with one H on each top Si atom", "note": "Its own record lists a doubt, and the adatom is only metastable on the surface. The search's lowest site opens no bond of the surface's caps. A separate start, with the atom inside one of the surface's bonds to H, ended with one Si–H bond open, 0.06 eV lower in r²SCAN+rVV10. So any barriers are those of a metastable adatom, and the barrier to that reaction wasn't calculated. Any adsorption energy in this series is that of the opened structure.", "r²SCAN+rVV10": -1.046, "rev-vdW-DF2": -1.217, "PBEsol": -1.723}], "agreement": {"margin": 0.02, "all methods": {"on_each_member's_sign": {"agree": 4, "disagree": 0}, "on_each_pair's_order": {"agree": 5, "disagree": 1}}, "rev-vdW-DF2 against r²SCAN+rVV10": {"on_each_member's_sign": {"agree": 4, "disagree": 0}, "on_each_pair's_order": {"agree": 6, "disagree": 0}, "mean_difference": -0.0623, "mean_absolute_difference_as_percent_of_the_mean_size": 6.6, "mean_absolute_difference_in_changes_between_members_as_percent_of_their_mean_size": 12.1}, "HSE06+D3(BJ) against r²SCAN+rVV10": {"on_each_member's_sign": {"agree": 3, "disagree": 0}, "on_each_pair's_order": {"agree": 3, "disagree": 0}, "mean_difference": -0.0293, "mean_absolute_difference_as_percent_of_the_mean_size": 3.5, "mean_absolute_difference_in_changes_between_members_as_percent_of_their_mean_size": 7.1}, "PBEsol against r²SCAN+rVV10": {"on_each_member's_sign": {"agree": 3, "disagree": 0}, "on_each_pair's_order": {"agree": 2, "disagree": 1}, "mean_difference": -0.516, "mean_absolute_difference_as_percent_of_the_mean_size": 37.9, "mean_absolute_difference_in_changes_between_members_as_percent_of_their_mean_size": 54.8}}}, {"quantity": "barrier for hopping, in the easiest direction, in eV", "methods_and_checks": ["Plane-wave PAW in the DFT code. Sites and paths were searched on a learned potential that was corrected to each member's first method, and were converged in every semilocal one, while any hybrid's values are single points. A barrier for hopping is the highest saddle on the lowest route that was found from the adatom's lowest site to a copy of it, less that site's energy. On flat faces, mostly of metals, r²SCAN+rVV10's barriers have a median error of 26% against 87 measurements, which misses our mark of 20%. Only 9 of them weren't on metals."], "members": [{"member": "Si(111), with one Cl on each top Si atom", "note": "Its own record lists a doubt, and the adatom is only metastable on the surface. A rearranged structure has an adsorption energy of -2.51 eV in r²SCAN+rVV10.", "r²SCAN+rVV10": 0.108, "rev-vdW-DF2": 0.109, "PBEsol": 0.165, "HSE06": 0.089}, {"member": "Si(111), with one F on each top Si atom", "note": "Its own record lists a doubt.", "r²SCAN+rVV10": 0.128, "rev-vdW-DF2": 0.148, "PBEsol": 0.103, "HSE06": 0.112}, {"member": "Si(111), with one H on each top Si atom", "note": "Its own record lists a doubt, and the adatom is only metastable on the surface. The search's lowest site opens no bond of the surface's caps. A separate start, with the atom inside one of the surface's bonds to H, ended with one Si–H bond open, 0.06 eV lower in r²SCAN+rVV10. So any barriers are those of a metastable adatom, and the barrier to that reaction wasn't calculated. Any adsorption energy in this series is that of the opened structure.", "r²SCAN+rVV10": 0.188, "rev-vdW-DF2": 0.21, "PBEsol": 0.299, "HSE06": 0.11}], "agreement": {"margin": 0.02, "all methods": {"on_each_member's_sign": {"agree": 3, "disagree": 0}, "on_each_pair's_order": {"agree": 1, "disagree": 1, "too_close_to_tell": 1}}, "rev-vdW-DF2 against r²SCAN+rVV10": {"on_each_member's_sign": {"agree": 3, "disagree": 0}, "on_each_pair's_order": {"agree": 2, "disagree": 0, "too_close_to_tell": 1}, "mean_difference": 0.0143, "mean_absolute_difference_as_percent_of_the_mean_size": 10.1, "mean_absolute_difference_in_changes_between_members_as_percent_of_their_mean_size": 26.2}, "PBEsol against r²SCAN+rVV10": {"on_each_member's_sign": {"agree": 3, "disagree": 0}, "on_each_pair's_order": {"agree": 2, "disagree": 0, "too_close_to_tell": 1}, "mean_difference": 0.0477, "mean_absolute_difference_as_percent_of_the_mean_size": 45.5, "mean_absolute_difference_in_changes_between_members_as_percent_of_their_mean_size": 170.0}, "HSE06 against r²SCAN+rVV10": {"on_each_member's_sign": {"agree": 3, "disagree": 0}, "on_each_pair's_order": {"agree": 1, "disagree": 0, "too_close_to_tell": 2}, "mean_difference": -0.0377, "mean_absolute_difference_as_percent_of_the_mean_size": 26.7, "mean_absolute_difference_in_changes_between_members_as_percent_of_their_mean_size": 77.5}}}]}